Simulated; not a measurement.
{"formula": "HIO3", "space_group": "P2_12_12_1", "property": "large polarons", "method": {"name": "r²SCAN+rVV10, by Fröhlich's model and Feynman's solution of it, from the band masses, the Born charges and the vibrations at Γ, with the response to a field in r²SCAN", "program": "dft", "known_error": "In our tests on six simple semiconductors and halides, the electrons' coupling lay within 20% of the value that follows from measurements in five (listed by Devreese, arXiv:cond-mat/0004497) and was half of it in CuCl (whose measured phonon we took from memory), and holes, edges of d or f bands and compounds of Pb, Bi or Po weren't tested."}, "notes": ["Spin–orbit coupling is left out. Where an edge is made of the levels of I, other than s levels, it can change that carrier's mass severalfold, and the other values change with the mass.", "Masses are in electron masses, at the polar phonons' energy from each band edge, and α is the Fröhlich coupling. The model leaves out short-range forces, which can trap a carrier whatever its α.", "Here k is in the reciprocal vectors of the cell that is given.", "The remaining notes are on the crystal's structure and ground state.", "The gap in r²SCAN+rVV10 is typically 20 to 30% too narrow, by our tests.", "With spin–orbit coupling a gap in r²SCAN+rVV10 is usually too narrow, so it needn't be nearer the real one than the gap without."], "caution": "Some of these results are doubtful; see the notes after them.", "values": {"electron_frohlich_coupling": 3.1, "electron_polaron_binding_meV": 188, "electron_polaron_mass_m_e": 3.3, "hole_frohlich_coupling": 3.37, "hole_polaron_binding_meV": 205, "hole_polaron_mass_m_e": 6.8, "mean_longitudinal_polar_phonon_meV": 58}, "structure": {"cell": {"a": 5.449, "b": 5.782, "c": 7.587}, "sites": [["H", "4a", 0.2411, 0.1755, 0.3678], ["I", "4a", 0.2102, 0.5916, 0.338], ["O", "4a", 0.0724, 0.9748, 0.2566], ["O", "4a", 0.1, 0.6657, 0.5538], ["O", "4a", 0.16, 0.6968, 0.9203]], "relaxed_in": "r²SCAN+rVV10", "starting_structure": "a measured one, of the deuterated compound, from the Crystallography Open Database"}, "ground_state": {"method": "r²SCAN+rVV10", "program": "dft", "energy_above_hull_meV_per_atom": 0, "magnetic_order": "none"}, "notes_on_the_results": {"notes": ["ε∞ is 4.08 and ε₀ is 9.47, and 1/ε∞ − 1/ε₀, as a mean over directions, is 0.138. The longitudinal polar modes that screen most lie between 24 and 104 meV. One mean stands for them only roughly.", "Electrons, at Γ: the conductivity mass is 1.6, and α uses ⟨√m⟩² = 1.9. Summed over the polar modes, α is 3.10, and with a mean phonon of 58 meV the length √(ħ/2mω) is 5.9 Å. The polaron is bound by 188 meV, and its mass is 3.3. So heavy a carrier, with so short a length, may really be a small polaron, which this model doesn't describe.", "Holes, at a point near k = (0.23, 0, 0): the conductivity mass is 3.0, and α uses ⟨√m⟩² = 2.3. Summed over the polar modes, α is 3.37, and with a mean phonon of 58 meV the length √(ħ/2mω) is 5.3 Å. The polaron is bound by 205 meV, and its mass is 6.8. So heavy a carrier, with so short a length, may really be a small polaron, which this model doesn't describe. At 0.49 Å⁻¹ from this edge the band is still within 0.05 eV of it, where even the heaviest fitted mass would put it 0.21 eV away. So the band is flatter along that way than the model takes it to be, or has another valley there, and these carriers' values are rough.", "Each band within 0.12 eV of an edge is calculated out to 0.4 Å⁻¹ from it, and interpolated smoothly between the calculated directions. The conductivity mass is from the carriers' mean squared speed in those bands, by Boltzmann's weights. Their kT is set to two fifths of the phonons' energy, so that a parabolic band's current would be carried at that energy.", "For the coupling and the range of masses, a band is taken as a parabola in each direction, which understates α and the polaron's mass where it flattens further out. Where it doesn't reach the phonons' energy, the parabola is fitted where it comes nearest to that, and is rough. In the coupling, a split-off band counts by its Boltzmann factor at 300 K, or is left out if it's over 0.04 eV away and flat in some direction. A polaron's mass is the conductivity mass times the factor that Feynman's whole solution gives for the ellipsoid that best fits its band.", "The remaining notes are on the crystal's structure and ground state.", "Its volume ends 5% smaller than in the measured structure from which it began. The calculation leaves out thermal and zero-point expansion."]}, "run_times": {"this_property": ["r²SCAN+rVV10 finite-difference Γ-point phonons with their ground state (20 atoms, 36 k-points): 81 s on 16 vCPUs (AMD EPYC).", "r²SCAN DFPT permittivity and Born charges with their ground state (20 atoms, 36 k-points, further k-points of its own for the field's response): 17 s on 16 vCPUs (AMD EPYC).", "r²SCAN+rVV10 single point with band energies, 2 runs (20 atoms, 36 k-points): 8 s (bands at 99 k-points) and 11 s (bands at 56 k-points) on 16 vCPUs (AMD EPYC).", "r²SCAN+rVV10 single point with band energies (20 atoms, 36 k-points, bands at 1 k-point): 8 s on 4 vCPUs (AMD EPYC).", "Together these used 32 vCPU-minutes."]}}